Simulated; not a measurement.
{"formula": "Ag8Zn2Sn", "space_group": "P2/m", "property": "electric field gradients and quadrupole couplings", "method": {"name": "r²SCAN", "program": "dft", "known_error": "In our tests on 74 crystals, 83 quadrupole couplings of various elements lay typically 10% from the measured ones, and within 25% four times in five, though small ones can be far off."}, "notes": ["The gradients are for atoms at rest. Vzz is the tensor's principal value of largest size. A coupling is the size of eQVzz/h, for the isotope's tabulated quadrupole moment Q (Stone, IAEA, INDC(NDS)-0833, 2021). A site's number counts its element's sites in the structure's order.", "Spin–orbit coupling is left out, which can move the gradients at and beside Sn. In our tests it moved some heavy elements' by next to nothing, and Bi's in Bi₂Se₃ by over half.", "The remaining notes are on the crystal's structure and ground state.", "r²SCAN puts grey tin, the reference for Sn, about 0.1 eV per atom too far below white tin, the metal (against the real difference in Mehl et al., arXiv:2010.07168). So a metal's formation energy can be about 0.1 eV too high for each Sn atom, as our fit to measured intermetallics also finds, with a wide scatter. That changes its energy above the hull only where elemental Sn is a competing phase."], "caution": "Some of these results are doubtful; see the notes after them.", "values": {"sites": {"Ag1": {"Vzz_1e21_V_per_m2": -2.61, "asymmetry": 0.92}, "Ag2": {"Vzz_1e21_V_per_m2": -3.57, "asymmetry": 0.69}, "Ag3": {"Vzz_1e21_V_per_m2": 6.68, "asymmetry": 0.43}, "Ag4": {"Vzz_1e21_V_per_m2": -2.64, "asymmetry": 0.88}, "Zn": {"Vzz_1e21_V_per_m2": 3.93, "asymmetry": 0.74, "Vzz_axis": "along a", "isotope": "67Zn", "quadrupole_coupling_size_MHz": 11.6, "highest_NQR_line_MHz": 3.2}, "Sn": {"Vzz_1e21_V_per_m2": 9.58, "asymmetry": 0.44}}}, "structure": {"cell": {"a": 5.704, "b": 4.57, "c": 8.049, "beta": 108.81}, "sites": [["Ag", "2m", 0.0503, 0, 0.792], ["Ag", "2m", 0.4053, 0, 0.1415], ["Ag", "2n", 0.2763, 0.5, 0.7233], ["Ag", "2n", 0.2796, 0.5, 0.3593], ["Zn", "2m", 0.2752, 0, 0.5352], ["Sn", "1b", 0, 0.5, 0]], "relaxed_in": "r²SCAN", "starting_structure": "a calculated one from the Alexandria database"}, "ground_state": {"method": "r²SCAN", "program": "dft", "energy_above_hull_meV_per_atom": 76, "magnetic_order": "none"}, "notes_on_the_results": {"notes": ["At Ag1, Ag2, Ag3, Ag4 and Sn, a coarser mesh of k-points may change the gradient by up to a quarter, or by 0.04 × 10²¹ V/m² where it is small.", "Where the asymmetry is near 1, Vzz's sign and axis say little."]}, "run_times": {"this_property": ["r²SCAN single point with electric field gradients, 2 runs (11 atoms): 26 s (480 k-points) and 43 s (972 k-points) on 16 vCPUs (Intel Xeon)."]}}